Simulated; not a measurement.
{"formula": "C20H8F10O4", "space_group": "P-1", "property": "relaxed structure and formation energy", "method": {"name": "r²SCAN+rVV10", "program": "dft", "known_error": "On molecular and organic crystals with hydrogen in our tests, none with a Hubbard U, it put 14 formation energies 0.1 eV per atom below their measured enthalpies, and made volumes 5% too small, on average. Its competing phases and elements may have used any of our builds. Put on one zero, their energies agreed within 0.13 meV per atom in nine of ten, but about one magnetic run in fifty ended in another state."}, "notes": ["A learned potential took the relaxation's first steps, and DFT finished it. No distortion of lower symmetry was looked for, except any that an order of spins or orbitals brings, so the crystal may be unstable against one.", "The hull is built from a list of measured and predicted phases of these elements, in the same method. Most of those were relaxed by a learned potential and then loosely by DFT, which in a few left the potential's cell as it was.", "The cohesive energy is relative to free atoms, and not to free molecules.", "An organic compound can lie far above the hull and still keep, since its bonds change only over high barriers.", "The groups are judged by their atoms' distances, and leave out bonds to metals.", "A label such as C1 counts that element's sites, in the structure's order.", "The formation energy is relative to graphite, H₂ molecules, O₂ molecules and F₂ molecules.", "Our list of phases has no other structure of this formula, so none was compared.", "In a crystal of molecules, the gap in r²SCAN+rVV10 was typically 35 to 45% narrower than by G₀W₀ in our tests."], "caution": "Some of these results are doubtful; see the notes after them.", "values": {"formation_energy_eV_per_atom": -0.615, "energy_above_hull_meV_per_atom": 344, "cohesive_energy_eV_per_atom": 5.21, "band_gap_eV": 2.5, "gap_is_direct": false, "least_direct_gap_eV": 2.69, "density_g_per_cm3": 1.92, "volume_Å3_per_atom": 10.32, "magnetic_order": "none", "covalent_groups_of_non_metals_per_formula_unit": {"C20H8F10O4": 1}, "dimensions_of_bonding": 0, "is_polar": false, "nearest_neighbours_Å": {"C–H": 1.08, "C–O": 1.22, "C–F": 1.33, "C–C": 1.35}, "neighbours": {"C1 and C2": "1 H at 1.08 to 1.09 Å and 2 C at 1.35 to 1.46 Å (C–C–C 120 to 123°)", "C3, C5, C7, C8 and C10": "1 F at 1.33 to 1.34 Å and 2 C at 1.38 to 1.39 Å", "C4": "2 H at 1.09 Å (109° apart), 1 O at 1.45 Å and 1 C at 1.50 Å (O–C–C 109°)", "C6": "2 O at 1.22 and 1.35 Å and 1 C at 1.46 Å", "C9": "3 C (2 at 1.39 and 1 at 1.50 Å)", "H1, H2, H3 and H4": "1 C at 1.08 to 1.09 Å", "O1": "1 C at 1.22 Å", "O2": "2 C at 1.35 and 1.45 Å (117° apart)", "F1, F2, F3, F4 and F5": "1 C at 1.33 to 1.34 Å"}, "lowest_mixture_of_other_formulas": [{"formula": "C", "share_of_atoms": 0.417}, {"formula": "HF", "space_group": "Cmc2_1", "share_of_atoms": 0.381, "formation_energy_eV_per_atom": -1.678, "structure_is_from": "our own calculations"}, {"formula": "CO2", "space_group": "Pa-3", "share_of_atoms": 0.143, "formation_energy_eV_per_atom": -1.384, "structure_is_from": "the Materials Project"}, {"formula": "CF4", "space_group": "C2/c", "share_of_atoms": 0.059, "formation_energy_eV_per_atom": -2.036, "structure_is_from": "the Materials Project"}], "energy_above_that_mixture_meV_per_atom": 344}, "measured": ["The calculation began from the structure of COD 4503997 (Mori and Matsumoto, Crystal Growth & Design, 2007, doi:10.1021/cg060643b).", "Measured: volume 11.55 Å³/atom (203 K, diffraction)."], "structure": {"cell": {"a": 4.437, "b": 5.505, "c": 18.163, "alpha": 95.35, "beta": 92.42, "gamma": 100.5}, "sites": [["C", "2i", 0.0655, 0.1107, 0.4842], ["C", "2i", 0.2802, 0.1147, 0.4339], ["C", "2i", 0.2966, 0.5933, 0.1383], ["C", "2i", 0.2554, 0.4744, 0.6831], ["C", "2i", 0.3203, 0.7034, 0.8099], ["C", "2i", 0.4048, 0.3467, 0.4039], ["C", "2i", 0.3644, 0.3987, 0.0917], ["C", "2i", 0.4202, 0.6346, 0.2109], ["C", "2i", 0.3873, 0.5123, 0.7614], ["C", "2i", 0.4398, 0.7494, 0.8826], ["H", "2i", 0.0131, 0.719, 0.4975], ["H", "2i", 0.0095, 0.4691, 0.6809], ["H", "2i", 0.3651, -0.0509, 0.4147], ["H", "2i", 0.3021, 0.3043, 0.6541], ["O", "2i", 0.3282, 0.5457, 0.4194], ["O", "2i", 0.3815, 0.686, 0.645], ["F", "2i", 0.1101, 0.7363, 0.1138], ["F", "2i", 0.1314, 0.8477, 0.7866], ["F", "2i", 0.2417, 0.354, 0.0228], ["F", "2i", 0.3449, 0.8217, 0.2544], ["F", "2i", 0.3658, 0.9314, 0.9275]], "relaxed_in": "r²SCAN+rVV10", "before_relaxation": {"source": "a measured one from the Crystallography Open Database", "space_group": "P-1", "cell": {"a": 5.2, "b": 5.486, "c": 17.773, "alpha": 93.41, "beta": 95.44, "gamma": 105.3}, "sites": [["C", "2i", 0.0556, 0.1138, 0.4821], ["C", "2i", 0.2621, 0.1421, 0.4414], ["C", "2i", 0.2967, 0.5657, 0.136], ["C", "2i", 0.3075, 0.4154, 0.6715], ["C", "2i", 0.3408, 0.6605, 0.7971], ["C", "2i", 0.367, 0.3779, 0.4057], ["C", "2i", 0.3786, 0.3822, 0.0953], ["C", "2i", 0.4002, 0.6281, 0.2114], ["C", "2i", 0.4177, 0.4789, 0.7532], ["C", "2i", 0.4386, 0.7262, 0.872], ["H", "2i", 0.0221, 0.7507, 0.5123], ["H", "2i", 0.1113, 0.3779, 0.6664], ["H", "2i", 0.3426, 0.0087, 0.4354], ["H", "2i", 0.3554, 0.2651, 0.6514], ["O", "2i", 0.2744, 0.5578, 0.408], ["O", "2i", 0.4182, 0.6298, 0.6291], ["F", "2i", 0.1197, 0.6787, 0.1047], ["F", "2i", 0.1627, 0.7735, 0.7661], ["F", "2i", 0.2789, 0.3161, 0.0225], ["F", "2i", 0.3159, 0.8062, 0.2505], ["F", "2i", 0.3557, 0.902, 0.9122]]}}, "notes_on_the_results": {"notes": ["The crystal's relaxation moved far from the starting structure.", "Its volume ends 11% smaller and its cell's a ends 15% shorter than in the measured structure from which it began. The calculation leaves out thermal and zero-point expansion.", "The strongest bonds, judged by their lengths, form separate C₂₀H₈O₄F₁₀ groups, and the shortest contact between those is H–O at 2.21 Å. Between atoms other than H it is F–F at 2.75 Å.", "No moments survive from a start with parallel spins.", "The band gap is indirect, from the zone-boundary point k = (0.5, −0.5, 0) to Γ. The least direct gap lies at Γ. Here k is in the reciprocal axes of the conventional cell."]}, "run_times": {"relaxation_and_ground_state": ["The learned potential PET-MAD, first guess at the structure, which DFT may not use (42 atoms): 33 s on 4 vCPUs (Intel Xeon).", "r²SCAN+rVV10 single point (42 atoms, 24 k-points, spin-polarised): 14 s on 16 vCPUs (Intel Xeon).", "r²SCAN+rVV10 relaxation, 3 runs (42 atoms): from 12 s (24 k-points, 2 steps) to 67 s (24 k-points, 25 steps) on 16 vCPUs (Intel Xeon), summing to 1.7 min.", "r²SCAN+rVV10 single point with band energies, 2 runs (42 atoms, 24 k-points): 13 s (bands at 29 k-points) and 16 s (bands at 96 k-points) on 16 vCPUs (Intel Xeon).", "Together these used 41 vCPU-minutes."]}}